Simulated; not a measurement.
{"formula": "FeI2", "space_group": "C2/m", "property": "the band gap in the modified Becke–Johnson potential, a semilocal stand-in for a hybrid", "method": {"name": "the mBJ potential, starting from the crystal as relaxed in r²SCAN+U+rVV10 (U = 2.5 eV on Fe)", "program": "VASP 6.6.1", "run_in": "mBJ", "in_general": "Tran and Blaha's potential (2009) is made for gaps. It is self-consistent on the ground state's structure and magnetic order, without spin–orbit coupling. In our tests against measured gaps, it erred by 0.2 eV without bias for 29 common s–p semiconductors, where r²SCAN was 0.55 too low. mBJ averaged 0.7 too low for wide-gap insulators, 0.4 for empty d shells and 1.3 for copper(I). Open d shells can be far off. VASP gives the potential and its levels, and our own scripts find the band edges.", "caveats": ["The authors of mBJ fitted its two parameters to the measured band gaps of 23 solids, and this crystal may have been among them."]}, "values": {"band_gap_in_mBJ_in_eV": 1.13, "excess_of_the_least_direct_gap_over_the_band_gap_in_mBJ_in_eV": 0.14}, "structure": {"cell": {"a": 7.097, "b": 4.024, "c": 6.782, "beta": 90.2}, "sites": [["Fe", "2a", 0, 0, 0], ["I", "4i", 0.3333, 0, 0.7599]], "relaxed_in": "r²SCAN+U+rVV10 (U = 2.5 eV on Fe)", "starting_structure": "a calculated one from the Materials Project"}, "notes_on_the_results": {"notes": ["Band gap in mBJ, by VASP, on the structure and in the magnetic order that r²SCAN+U+rVV10 gave: 1.13 eV, indirect. The least direct gap is 1.27 eV. That is in the zone of the magnetic cell, which is twice as large as the crystal's primitive cell and folds its bands. It has no U, but was started by a run in r²SCAN with one, in the ground state's filling of the d orbitals, and kept that filling.", "The potential's strength c, which follows from the cell's mean of |∇ρ|/ρ, is 1.25. Becke and Johnson's own potential has c = 1.", "Band gap in r²SCAN+U+rVV10 itself, by our DFT code in the ground state: 1.92 eV, indirect.", "Moments within atomic spheres in mBJ: Fe 3.58 μB (r²SCAN+U+rVV10 has 3.65)."]}, "run_times": {"this_calculation": ["VASP, mBJ ground state and band-edge search, including its r²SCAN+U start (6 atoms, 48 k-points, spin-polarised): 5.0 min on 16 vCPUs (AMD EPYC)."]}}